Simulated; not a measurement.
{"material": "amorphous Si₃₇Sr₃₇Al₂₆ oxide", "nominal_atomic_percent": {"Al": 10.4, "O": 60.0, "Si": 14.8, "Sr": 14.8}, "how_its_cells_were_made": "The learned potential PET-MAD-S 1.6 cooled 6 melts of about 101 atoms (starting temperature 3900 to 4200 K) at 86 to 92 K/ps, with its pressure corrected to DFT's, to 45% of their starting temperature, and then to 300 K in a few ps. VASP, in r²SCAN+rVV10 without spin, then relaxed each glass's atoms and volume at 0 K. Springs kept the hot anions from pairing. So fast a quench leaves more disorder than a real glass has, and the composition may really crystallise or unmix.", "cell": "Number 6 of 6. One cell's values scatter about the glass's.", "atoms_in_the_cell": {"Al": 10, "O": 60, "Si": 15, "Sr": 15}, "structure": {"method": "A learned potential's quench, last relaxed in r²SCAN+rVV10 by our DFT code.", "cubic_cell_side_angstrom": 11.175, "positions_angstrom": {"Al": [[9.6, 1.73, 6.35], [4.74, 10.71, 3.96], [5.02, 8.02, 0.35], [10.14, 4.55, 5.18], [2.68, 5.73, 10.38], [9.37, 2.33, 10.04], [2.86, 8.86, 10.4], [8.9, 10.28, 10.66], [9.1, 1.63, 1.3], [1.74, 7.44, 7.91]], "O": [[6.37, 0.46, 7.88], [8.04, 8.08, 5.72], [8.68, 5.89, 10.37], [3.95, 1.21, 3.79], [1.73, 0.83, 9.69], [5.65, 4.99, 9.28], [6.18, 3.06, 7.72], [2.36, 4.9, 2.49], [1.74, 2.56, 7.61], [3.88, 2.9, 8.81], [5.56, 10.95, 2.22], [7.14, 7.14, 8.62], [9.92, 7.34, 1.84], [8.85, 3.15, 0.39], [0.42, 5.37, 5.58], [4.45, 9.54, 10.8], [3.58, 7.21, 10.82], [2.71, 7.57, 6.44], [5.66, 0.23, 5.39], [4.9, 3.99, 2.47], [8.44, 8.6, 10.22], [1.46, 2.25, 3.79], [8.43, 2.14, 8.59], [1.04, 5.9, 10.99], [0.04, 7.05, 7.92], [6.47, 7.13, 0.03], [9.08, 11.07, 6.73], [6.7, 6.78, 3.71], [2.98, 2.41, 1.58], [11.0, 1.0, 7.65], [9.9, 3.48, 6.56], [5.94, 2.61, 10.41], [3.76, 3.31, 6.1], [3.35, 9.82, 4.79], [4.75, 7.78, 2.04], [5.14, 9.49, 7.28], [2.56, 5.93, 8.6], [9.51, 0.82, 10.92], [8.8, 5.69, 5.09], [11.01, 2.78, 9.51], [4.12, 7.23, 4.42], [9.97, 9.76, 0.84], [3.63, 4.54, 0.16], [1.59, 9.05, 0.38], [0.14, 9.68, 6.67], [9.92, 10.17, 9.06], [3.81, 0.82, 7.2], [2.11, 8.76, 8.9], [2.07, 0.07, 2.43], [1.57, 8.05, 4.18], [10.37, 1.35, 4.77], [10.07, 9.42, 3.55], [7.78, 1.96, 6.06], [7.84, 9.33, 2.21], [10.65, 1.68, 2.12], [7.22, 10.76, 0.06], [6.42, 5.89, 6.16], [7.94, 0.81, 2.31], [5.79, 9.22, 4.06], [10.34, 3.77, 3.61]], "Si": [[5.11, 11.03, 6.9], [7.7, 7.16, 10.14], [10.99, 2.29, 3.58], [0.87, 1.72, 8.73], [2.95, 8.26, 5.0], [3.36, 2.39, 7.34], [7.07, 10.71, 1.67], [7.46, 6.65, 5.19], [3.47, 4.03, 1.7], [2.64, 1.48, 2.89], [5.42, 7.77, 3.51], [10.41, 10.6, 7.58], [5.37, 3.43, 9.15], [7.21, 1.82, 7.57], [9.5, 8.87, 2.13]], "Sr": [[7.86, 4.99, 7.86], [6.41, 4.64, 0.55], [7.54, 9.31, 7.85], [2.02, 7.31, 1.91], [4.54, 0.77, 11.07], [0.89, 10.53, 4.47], [8.01, 10.37, 4.59], [10.93, 7.93, 10.24], [0.72, 0.05, 0.52], [2.61, 5.06, 4.86], [10.35, 5.08, 1.11], [0.45, 4.73, 8.01], [5.64, 2.8, 4.64], [4.85, 6.93, 7.79], [10.61, 7.62, 5.51]]}}, "density": {"method": "The volume that VASP's r²SCAN+rVV10 gave after the learned potential's quench.", "known_error": "It was 4% from the measured density (root mean square) in 45 oxide glasses and dense films.", "g_per_cm3": 3.53}, "thermal_conductivity": {"method": "Calculated by the harmonic theory of Allen and Feldman, in r²SCAN+rVV10 without spin, by our plane-wave PAW DFT code. That relaxed the cell's atoms again at its volume, to 0.003 eV/Å, and found its force constants by perturbation theory, at 500 eV and Γ. They were interpolated to 4×4×4 wavevectors, with the long-ranged forces of the Born charges. A mode's diffusivity sums its couplings to the others by the heat flux, and we gave that sum's delta function a Gaussian's standard deviation of 1.3 meV, which is four spacings of the lower half of the modes. The modes have Bose–Einstein statistics, and the structure is frozen at every temperature. Anharmonicity, the long free paths of sound waves, any electrons' heat and a film's interfaces are left out.", "known_error": "It usually reads low, and it failed its check on films. For about 55 bulk oxide glasses at room temperature, it gave a median 0.8 of the measured value, and 0.65 to 1.1 for eight in ten. About a quarter of those were measured as diffusivities, which we multiplied by our own heat capacities. For 19 oxide and nitride films the median was 0.8 too, but that range was 0.5 to 1.6, and it predicted the changes between one laboratory's films no better than assuming none. In–Zn and In–Ga–Zn oxides read 0.45 to 0.75, and no oxide of Hf or Zr could be checked. Other temperatures are nearly unchecked, and the cold values can be much lower still, as Si₃N₄'s was at 100 K.", "at_300_k_w_per_m_k": 0.677, "along_x_y_and_z_at_300_k_w_per_m_k": [0.699, 0.635, 0.697], "by_temperature_w_per_m_k": {"100 K": 0.368, "150 K": 0.49, "200 K": 0.574, "250 K": 0.633, "300 K": 0.677, "400 K": 0.735, "500 K": 0.769, "600 K": 0.791}}, "dielectric_response": {"method": "Perturbation theory in r²SCAN+rVV10 by our DFT code, on a shifted 2×2×2 mesh, with the ions' part from the harmonic modes at Γ. One soft mode can dominate that part in a cell.", "known_error": "These weren't themselves checked against measurements. In 356 oxide cells both constants were a median 2% above those of a method in VASP, whose static constant erred by about 25% against measured oxides. That one was 1.6 to 1.8 times too high for five of nine films with much La or Zr, and only 0.4 to 0.6 of the four highest measured constants, those of Nb₂O₅, SrTa₂O₆, LaLuO₃ and a bismuth borate.", "electronic_dielectric_constant": 2.72, "static_dielectric_constant": 8.74, "mean_born_charges_e": {"Al": 2.64, "O": -1.8, "Si": 3.03, "Sr": 2.42}}, "run_times": ["r²SCAN+rVV10 relaxation, perturbation theory with a field and Allen–Feldman sums in our DFT code (100 atoms): 433 s on 16 vCPUs (AMD EPYC)."]}